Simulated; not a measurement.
{"formula": "La2YGaO", "space_group": "P4/mmm", "property": "orbital make-up of the electronic states", "method": {"name": "r²SCAN, with Löwdin's projections of the states", "program": "our DFT code", "known_error": "In our tests on 61 crystals, our DFT code and VASP agreed within 0.05 eV on a centre and 1 point on a share nine times in ten, but another choice of orbitals often changes a share by 10 to 60% of itself, and typically moves a centre by 0.1 eV, or by 0.3 for an early metal's d and 0.7 for a metal's p."}, "notes": ["Our DFT code projects the states on free atoms' orbitals, made orthogonal by Löwdin's method, and our own script averages over energy, so counts and shares are approximate.", "A shell's centre is the mean energy of the middle 80% of its filled states, over all its element's atoms, and its marks are the means around their 10% and 90% points. Its count includes its share of the bonds, so a formally empty shell has one too.", "What a shell has below the lowest energy that is counted, as in the 2s bands of N, O and F, is left out, so its count can be short.", "Energies are from the Fermi level, and states are counted down to −12 eV, or −17 for Ga 4s. A shell may have gaps between its marks, so its centre is a mean and needn't be a level. Weight in a distant band can pull a mark far out, and the centre too.", "Densities of states are of both spins, and are converged to about 5%, except beside narrow peaks and in dips. Those at the Fermi level are averaged over about 0.1 eV, so beside a steep edge they take in its tail.", "The rest of the states lies in shells that aren't named, such as most elements' outer s, or in no orbital, as between the atoms. Most metals' empty p shells aren't projected on, so their neighbours' counts and shares take in part of that weight.", "The d shells of La and Y are wide enough to take in part of the neighbours' states, so their weight in the filled states and at the Fermi level can be too high.", "The f shell of La is empty in the free atom, so its count is mixed in from other states, and its weight in the filled states and at the Fermi level depends much on the projection."], "structure": {"cell": {"a": 5.031, "c": 4.693}, "sites": [["La", "2e", 0, 0.5, 0.5], ["Y", "1a", 0, 0, 0], ["Ga", "1c", 0.5, 0.5, 0], ["O", "1b", 0, 0, 0.5]], "relaxed_in": "r²SCAN", "starting_structure": "a calculated one from the Alexandria database"}, "values": {"filled_shells": {"La 5d": {"electrons_per_atom": 2.1, "centre_eV": -1.94, "lower_mark_eV": -6.2, "upper_mark_eV": -0.3}, "La 4f": {"electrons_per_atom": 0.2, "centre_eV": -2.32, "lower_mark_eV": -6.0, "upper_mark_eV": -0.2}, "Y 4d": {"electrons_per_atom": 1.8, "centre_eV": -1.94, "lower_mark_eV": -6.3, "upper_mark_eV": -0.3}, "Ga 4s": {"electrons_per_atom": 1.2, "centre_eV": -5.94, "lower_mark_eV": -6.3, "upper_mark_eV": -5.2}, "Ga 4p": {"electrons_per_atom": 2.2, "centre_eV": -1.56, "lower_mark_eV": -2.4, "upper_mark_eV": -0.7}, "O 2p": {"electrons_per_atom": 4.7, "centre_eV": -5.91, "lower_mark_eV": -6.8, "upper_mark_eV": -5.0}}, "states_at_the_fermi_level_per_eV_per_atom": 0.63, "mean_states_per_eV_per_atom_in_ranges_from_the_fermi_level": {"−1.5 to 0 eV": 0.63, "−0.3 to 0 eV": 0.52, "0 to 0.3 eV": 0.77, "0 to 1.5 eV": 1.03}, "shares_at_the_fermi_level_percent": {"La 5d": 53, "Y 4d": 24, "La 4f": 8, "Ga 4p": 7, "O 2p": 2, "the rest": 6}, "states_at_the_fermi_level_per_eV_per_atom_of_its_element": {"La 5d": 0.84, "La 4f": 0.12, "Y 4d": 0.75, "Ga 4s": 0.01, "Ga 4p": 0.22, "O 2p": 0.064}}, "ground_state": {"method": "r²SCAN", "program": "our DFT code", "energy_above_hull_meV_per_atom": 100, "magnetic_order": "none"}, "notes_on_the_results": {"notes": ["Within 1.5 eV of the Fermi level the density of states, per eV and atom and averaged over about 0.1 eV, is highest (1.35) at +1.05 eV. Within 1.5 eV of the Fermi level it is lowest (0.43) at −0.35 eV."]}, "run_times": {"this_property": ["Our DFT code, r²SCAN single point with density of states (5 atoms, 392 k-points, 2,366-point k-mesh for the density of states): 52 s on 4 vCPUs (Intel Xeon)."]}}